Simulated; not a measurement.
{"formula": "ScPtSb", "space_group": "F-43m", "property": "point defect", "of": {"defect": "Ge on Sb's site"}, "method": {"name": "r²SCAN supercell at one k-point, searched from several starting structures in PBEsol, corrected for its size, and set against HSE06's band edges", "program": "VASP 6.6.1, with our DFT code for the band edges and the permittivity, and pydefect 0.10.1 for the correction", "known_error": "Twenty-four acceptors' levels were 0.26 eV from measured ones on average, and mostly too deep; formation energies were 0.5 eV off for Schottky and Frenkel pairs, nearly all in halides, and a like calculation of neutral oxygen vacancies was 0.8 eV off."}, "notes": ["Charges from +1 to −1 were calculated, in a supercell of 48 atoms whose images lie 11.0 Å apart. There, at one mean-value k-point, away from Γ, VASP relaxed six defect structures with PBEsol, and then, with r²SCAN, the best at each charge that the defect held. A relaxation stops, often at its first step in the second functional, once it is predicted to gain under 4 meV more in the first or 8 meV in the second, and that gain is counted. One that runs out of steps may have up to 50 meV left. The size correction (after Kumagai and Oba) uses a static permittivity of 18.7.", "This method can miss carriers that trap themselves on low-spin Co in its oxides, so it may miss one on Pt here, and a shallow level may in truth be deep.", "Only the nearest neighbours are listed, so longer bonds may be left out.", "The remaining notes are on the crystal's structure and ground state.", "With spin–orbit coupling a gap in r²SCAN is usually too narrow, so it needn't be nearer the real one than the gap without."], "caution": "The crystal's structure or ground state is in some doubt; see the notes after the results.", "values": {"host_band_gap_eV": 0.94, "stable_charges": [0, -1], "transition_levels": [{"charges": "0/-1", "above_valence_band_eV": 0.02, "below_conduction_band_eV": 0.92, "kind": "shallow acceptor"}], "formation_energy_with_fermi_level_at_valence_band_top_eV": {"0": 0.07, "-1": 0.09}, "formation_energy_with_fermi_level_in_mid_gap_eV": -0.38, "growth_for_these_energies": {"favours_the_defect": "most", "chemical_potentials_from_elements_at_0_K_eV": {"Ge": 0.0, "Sb": -0.47}, "in_equilibrium_with": ["solid ScPtGe from the Materials Project"]}}, "structure": {"cell": {"a": 6.352}, "sites": [["Sc", "4a", 0, 0, 0], ["Pt", "4c", 0.25, 0.25, 0.25], ["Sb", "4b", 0.5, 0.5, 0.5]], "relaxed_in": "r²SCAN", "starting_structure": "a calculated one from the Materials Project"}, "ground_state": {"method": "r²SCAN", "program": "our DFT code", "energy_above_hull_meV_per_atom": 0, "magnetic_order": "none"}, "notes_on_the_results": {"notes": ["Aligned by the mean electrostatic potential, HSE06's valence-band top lies 0.06 eV below r²SCAN's, and its conduction-band bottom 0.12 eV above r²SCAN's, whose gap is 0.76 eV with the supercell's settings. These values leave out spin–orbit coupling, which narrows the ground state's gap by 0.16 eV. Unless it is said below, a deep level stays put while those edges move, so its depth changes by that edge's shift.", "The level (0/−1) is shallow: no deeper state of its hole was found by a search that began in PBEsol, and a hydrogen-like model with a calculated band mass of 0.54 free-electron masses binds it by roughly 0.021 eV.", "At a charge of −1, it has 4 Pt at 2.70 Å and 6 Sc at 3.12 Å, where Sb had 4 Pt at 2.75 Å and 6 Sc at 3.18 Å.", "With the Fermi level less than 0.85 eV below the conduction-band bottom its energy is below zero, so it would form until it had pushed the Fermi level back.", "The remaining notes are on the crystal's structure and ground state.", "Without spin–orbit coupling, a narrow gap in r²SCAN of a compound of Sb, Te, Hg or Tl can be too wide as well as too narrow."]}, "run_times": {"this_property": ["Our DFT code, r²SCAN single point (3 atoms, 5×5×5 k-mesh): 4 s on 4 vCPUs (Intel Xeon).", "Our DFT code, HSE06 single point (3 atoms, 6×6×6 k-mesh): 6 s on 16 vCPUs (AMD EPYC).", "Our DFT code, r²SCAN single point with band energies (3 atoms, 7×7×7 k-mesh, bands at 4 k-points): 6 s on 4 vCPUs (AMD EPYC).", "Our DFT code, r²SCAN DFPT Γ-point phonons, permittivity and Born charges with their ground state (3 atoms, 7×7×7 k-mesh, further k-points of its own for the field's response): 21 s on 4 vCPUs (Intel Xeon).", "pydefect, finite-size charge corrections, 5 runs: 2 s each on 4 vCPUs (AMD EPYC), summing to 10 s.", "Its runs, timed or not, include those on the perfect crystal, and any on an element, but not those behind its hull of competing phases."]}}